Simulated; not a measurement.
{"formula": "VOCl3", "space_group": "Pnma", "property": "effective masses", "method": {"name": "r²SCAN+rVV10 without spin–orbit coupling or phonons, as the bare bands' conductivity masses, averaged over each edge's carriers at 300 K", "program": "The DFT code and BoltzTraP2 26.3.1"}, "notes": ["A carrier's mass is the harmonic mean over directions.", "The distance to the next band is the least at one k-point, among the states within 0.1 eV of the edge.", "Coordinates of k are in the reciprocal axes of the conventional cell.", "The remaining notes are on the crystal's structure and ground state.", "In a crystal of molecules, the gap in r²SCAN+rVV10 was typically 35 to 45% narrower than by G₀W₀ in our tests."], "caution": "Some of these results are doubtful; see the notes after them.", "values": {"electron_mass_mₑ": 15, "electron_masses_by_direction_mₑ": {"along b": 8.1, "along a": 23, "along c": 36}, "electron_density_of_states_mass_mₑ": 18, "effective_density_of_conduction_states_at_300_K_per_cm3": 1.9e+21, "conduction_bottom_at": "near k = (0.43, 0, 0)", "distance_to_the_next_conduction_band_eV": 0.0, "hole_mass_mₑ": 3.2, "hole_masses_by_direction_mₑ": {"along a": 2.2, "along b": 2.6, "along c": 8.7}, "hole_density_of_states_mass_mₑ": 4.8, "effective_density_of_valence_states_at_300_K_per_cm3": 2.6e+20, "valence_top_at": "near k = (0.43, 0, 0)", "distance_to_the_next_valence_band_eV": 0.0}, "structure": {"cell": {"a": 4.828, "b": 9.109, "c": 11.241}, "sites": [["V", "4c", 0.1331, 0.25, 0.0448], ["O", "4c", 0.3094, 0.25, 0.4513], ["Cl", "4c", 0.2557, 0.25, 0.8623], ["Cl", "8d", 0.2294, 0.5555, 0.6327]], "relaxed_in": "r²SCAN+rVV10", "starting_structure": "a calculated one from the Materials Project"}, "ground_state": {"method": "r²SCAN+rVV10", "program": "dft", "energy_above_hull_meV_per_atom": 7, "magnetic_order": "none"}, "notes_on_the_results": {"notes": ["Two bands meet at the conduction bottom, to within 5 meV.", "A check of the slopes at some points suggests that the interpolation makes the electrons about 10% too heavy.", "The remaining notes are on the crystal's structure and ground state.", "The crystal lies 7 meV per atom above another structure of this formula, one built by analogy with a form of NbOCl₃, in space group P-42_1m."], "on_the_method": {"known_error": "We have no test on crystals of molecules or on bands as narrow as its electrons' and holes', whose masses depend strongly on the functional, and whose real carriers often hop as small polarons."}}, "run_times": {"this_property": ["r²SCAN+rVV10 single point with band energies, 5 runs (20 atoms, 24 k-points): from 9 s (bands at 30 k-points) to 33 s (bands at 320 k-points) on 16 vCPUs (AMD EPYC), summing to 1.9 min.", "r²SCAN+rVV10 single point with band energies (20 atoms, 24 k-points, bands at 2 k-points): 12 s on 4 vCPUs (AMD EPYC).", "BoltzTraP2, band interpolation and Boltzmann transport (20 atoms, 18 bands, 337 irreducible k-points): 5 s on 4 vCPUs (AMD EPYC).", "Together these used 32 vCPU-minutes."]}}